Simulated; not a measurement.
{"material": "amorphous SiO₂/largely crystalline HfO₂ with an oxide layer of 50% La and 50% Th", "family": "dipole layers between amorphous silica and largely crystalline hafnia", "design": {"dopant": "Th", "codopant": "La", "share": 50}, "added_cations_1e14_per_cm2": {"La": 3.63, "Th": 3.63}, "method": "Learned potentials made this structure. NEP89 quenched the two films, and PET-MAD relaxed them, and then, with every mass set to 25 u, melted the middle of the stack at 5000 K, held it at 3200 K for 4.5 ps, cooled it to 1400 K in 9 ps and then to 100 K, and relaxed it. r²SCAN at 500 eV (PAW, Γ point, dipole correction) then relaxed it for up to 12 steps, towards 0.12 eV/Å. Atoms tagged 0 stayed where the potentials put them, and those tagged 2 moved as one body. The undoped stacks' and crystalline oxides' values were calculated beforehand in the DFT code, with the same PAW files. A threshold shift is the vacuum step of a blank, which is the same stack with a layer of HfO₂, less this stack's.", "check_against_measurements": "This method missed its check: for six elements, differences between mean shifts were 0.32 V off, where 0.25 was allowed and predicting no change gives 0.44. That supports a large change's direction, and not its size. The other quantities are unchecked. No measured shift was compared for Th.", "limits": "There is no silicon channel, gate metal or fixed charge, and the layer was put at the interface by hand. The potentials have no explicit long-range electrostatics. PET-MAD's energies favour large dipoles more than r²SCAN's do, so it probably exaggerates differences between layers. The slab's free faces can set its gap. The melt's height is fixed by an assumed volume for each oxide, which the added thickness mostly repeats.", "note": "This is one small glass. Its step scatters from glass to glass by 0.6 to 1.2 V, depending on the layer, so only the mean of many is a prediction. A state's shares are as the DFT code divides it among the atoms, and another division would give other shares.", "zero_of_the_shifts": "The blank only adds HfO₂ to HfO₂, which should shift nothing, yet its vacuum step lies 0.26 ± 0.05 V from that of the stack with no layer, for an unknown cause. So the zero of these shifts is unsure by about that much, and those from the blank were mostly more negative than the measured ones.", "threshold_shift_of_all_cells_V": {"mean": -0.472, "standard_error": 0.069, "cells": 128, "mean_from_the_stack_with_no_layer": -0.207}, "r2SCAN": {"vacuum_step_hafnia_less_silica_eV": -1.477, "slab_gap_eV": 4.386, "highest_filled_state_shares": {"O": 0.94, "Si": 0.0, "Hf": 0.05, "Th": 0.0, "La": 0.01}, "lowest_empty_state_shares": {"O": 0.22, "Si": 0.01, "Hf": 0.08, "Th": 0.04, "La": 0.66}, "threshold_shift_V": -0.468, "largest_force_left_eV_per_angstrom": 0.097, "dopants": {"La": {"effective_coordination_number": 5.86, "oxygen_bond_angstrom": 2.463, "share_of_its_oxygens_on_Si": 0.43, "share_of_its_oxygens_on_Hf": 0.7}, "Th": {"effective_coordination_number": 5.74, "oxygen_bond_angstrom": 2.342, "share_of_its_oxygens_on_Si": 0.47, "share_of_its_oxygens_on_Hf": 0.63}}, "Si_O_Si_bridges": 41, "oxygens_on_one_Si": 14, "O_O_bonds": 0}, "structure_from_the_learned_potentials": {"cell_angstrom": [10.5, 10.5, 30.0], "elements": "O O O O O Si Si O Si Si Si Si O O O O O O Si O O O Si O Si Si O Si Si O O O O O O Si O O O O Si O O O O Si Si Si O O O Si Si Si O O O O O O O Si O O O Si O O Si Si O O Hf Hf O Hf Hf O Hf O O O O O Hf O O O O Hf O O Hf Hf Hf Hf Hf O Hf O O Hf Hf O O O O O O O O Hf O O Hf O Hf O O O O O Hf O O Hf O O O O O Hf O O O O Hf O Hf O O O Hf O O O O Th O Th O Th O Th O O O O La La O La O O O La", "tags": "1110001010101101001111000100110001011100111010110101001111011100011100002121211222111211111221211111222121112222222222212111111221222111211212221111111111111111111111", "positions_angstrom": [[9.814, 2.444, 11.884], [3.947, 8.392, 10.831], [2.346, 7.814, 13.09], [3.056, 2.138, 5.421], [9.836, 2.84, 7.713], [6.588, 8.017, 8.67], [1.022, 8.642, 13.527], [6.633, 6.939, 7.466], [2.97, 8.153, 9.597], [5.746, 5.693, 6.978], [6.78, 6.511, 11.398], [9.728, 3.36, 6.159], [9.785, 8.852, 10.199], [5.137, 3.761, 12.454], [7.892, 8.933, 8.515], [7.295, 1.348, 20.146], [4.562, 0.267, 6.588], [6.863, 2.815, 7.653], [9.518, 7.765, 11.388], [1.736, 7.234, 10.324], [2.234, 9.394, 16.926], [6.304, 7.22, 10.028], [1.737, 2.535, 6.254], [1.404, 1.349, 7.33], [3.181, 6.99, 6.833], [0.84, 5.861, 10.203], [0.522, 5.616, 8.662], [4.098, 9.515, 7.454], [2.463, 0.831, 12.87], [7.255, 2.392, 11.925], [2.936, 9.624, 8.606], [5.341, 8.984, 8.344], [10.031, 4.957, 6.284], [0.798, 7.956, 15.0], [1.696, 6.51, 6.432], [0.717, 2.771, 11.091], [3.779, 0.205, 12.314], [2.578, 1.423, 14.407], [3.284, 7.019, 8.468], [5.412, 4.876, 8.339], [6.279, 3.517, 11.353], [0.628, 1.859, 9.767], [7.989, 7.513, 11.805], [1.871, 3.975, 7.023], [5.109, 2.012, 14.473], [6.883, 3.196, 6.059], [9.254, 4.644, 15.177], [3.975, 1.106, 15.243], [3.531, 8.483, 6.332], [3.836, 1.73, 16.718], [0.426, 2.668, 5.298], [4.793, 3.557, 14.009], [5.512, 3.273, 8.453], [0.095, 1.511, 8.286], [10.004, 6.28, 10.996], [10.194, 8.286, 12.731], [1.147, 4.341, 10.855], [5.654, 4.457, 15.051], [6.562, 4.777, 5.929], [7.054, 4.933, 11.111], [8.372, 0.435, 10.601], [8.855, 9.923, 9.391], [9.449, 0.382, 8.188], [4.343, 6.039, 6.253], [8.344, 2.953, 5.451], [8.506, 1.386, 11.951], [5.587, 2.925, 10.014], [3.27, 4.034, 14.223], [0.892, 5.282, 7.124], [4.426, 1.811, 6.211], [4.299, 2.592, 7.634], [5.72, 2.302, 5.363], [7.364, 1.87, 24.272], [8.911, 0.29, 19.318], [2.112, 0.726, 24.691], [0.381, 8.346, 20.4], [3.864, 1.877, 24.271], [3.549, 4.376, 18.806], [9.525, 3.037, 17.596], [2.108, 5.98, 24.699], [0.361, 3.13, 22.692], [9.112, 8.42, 24.64], [5.597, 9.692, 21.017], [0.136, 9.817, 18.766], [3.753, 3.276, 20.508], [5.616, 0.726, 24.694], [8.764, 8.304, 16.762], [8.945, 7.209, 20.259], [8.622, 0.668, 13.389], [7.392, 3.292, 20.5], [0.424, 7.293, 18.388], [0.359, 5.655, 22.884], [3.859, 7.13, 24.269], [0.314, 8.738, 16.851], [9.112, 9.788, 23.162], [6.346, 6.445, 14.883], [7.224, 8.184, 20.698], [1.253, 10.235, 13.197], [0.493, 3.354, 20.585], [9.102, 4.187, 21.066], [9.109, 5.978, 24.702], [0.361, 1.873, 24.272], [5.613, 9.791, 23.166], [9.847, 2.082, 19.486], [5.611, 5.982, 24.698], [2.105, 2.063, 20.261], [3.62, 7.198, 18.626], [2.144, 4.483, 21.064], [7.364, 0.405, 22.874], [5.611, 3.168, 24.646], [9.112, 3.165, 24.654], [2.111, 9.794, 23.162], [2.108, 8.421, 24.635], [0.36, 8.381, 22.682], [7.362, 7.127, 24.271], [0.36, 0.408, 22.876], [9.111, 4.537, 23.179], [7.371, 3.128, 22.693], [5.608, 8.422, 24.641], [0.444, 4.394, 18.867], [3.862, 8.382, 22.683], [2.047, 9.493, 20.97], [1.999, 5.851, 18.748], [5.618, 7.165, 20.408], [8.792, 3.083, 15.508], [5.741, 0.213, 19.183], [4.237, 10.022, 15.0], [7.366, 8.377, 22.684], [3.86, 5.654, 22.886], [2.257, 5.949, 16.722], [3.865, 0.408, 22.878], [5.611, 4.542, 23.176], [2.113, 3.168, 24.646], [8.409, 1.159, 17.494], [0.621, 2.197, 16.873], [6.205, 6.435, 16.877], [0.36, 7.129, 24.268], [10.061, 10.297, 15.729], [3.764, 8.218, 20.443], [9.11, 0.721, 24.692], [9.222, 9.694, 21.051], [7.363, 5.654, 22.885], [2.108, 4.541, 23.175], [3.863, 3.13, 22.689], [1.962, 7.032, 20.473], [5.911, 10.134, 17.186], [1.815, 2.09, 12.082], [4.302, 8.407, 16.874], [7.41, 9.376, 19.079], [2.103, 5.831, 14.622], [5.774, 6.653, 12.662], [7.783, 10.065, 15.74], [8.174, 5.664, 14.589], [4.512, 8.644, 12.966], [0.153, 4.546, 14.354], [9.588, 5.017, 16.743], [3.993, 9.714, 18.998], [4.845, 2.045, 19.236], [0.073, 1.767, 14.593], [5.264, 3.818, 17.409], [7.538, 3.929, 18.552], [2.168, 0.861, 18.285], [5.633, 4.106, 20.994], [4.238, 7.081, 14.861], [6.551, 8.476, 14.675], [8.42, 6.426, 18.12]]}, "structure_after_r2SCAN": {"cell_angstrom": [10.5, 10.5, 30.0], "elements": "O O O O O Si Si O Si Si Si Si O O O O O O Si O O O Si O Si Si O Si Si O O O O O O Si O O O O Si O O O O Si Si Si O O O Si Si Si O O O O O O O Si O O O Si O O Si Si O O Hf Hf O Hf Hf O Hf O O O O O Hf O O O O Hf O O Hf Hf Hf Hf Hf O Hf O O Hf Hf O O O O O O O O Hf O O Hf O Hf O O O O O Hf O O Hf O O O O O Hf O O O O Hf O Hf O O O Hf O O O O Th O Th O Th O Th O O O O La La O La O O O La", "tags": "1110001010101101001111000100110001011100111010110101001111011100011100002121211222111211111221211111222121112222222222212111111221222111211212221111111111111111111111", "positions_angstrom": [[9.77, 2.574, 11.785], [3.972, 8.456, 10.803], [2.389, 8.08, 13.072], [3.056, 2.138, 5.421], [9.836, 2.84, 7.713], [6.588, 8.017, 8.67], [1.046, 8.902, 13.454], [6.633, 6.939, 7.466], [2.982, 8.174, 9.59], [5.746, 5.693, 6.978], [6.8, 6.606, 11.414], [9.728, 3.36, 6.159], [9.832, 8.915, 10.151], [5.078, 3.904, 12.442], [7.892, 8.933, 8.515], [7.367, 2.034, 20.007], [4.562, 0.267, 6.588], [6.863, 2.815, 7.653], [9.55, 7.853, 11.356], [1.744, 7.283, 10.317], [2.265, 9.874, 16.894], [6.286, 7.234, 10.023], [1.737, 2.535, 6.254], [1.404, 1.349, 7.33], [3.181, 6.99, 6.833], [0.836, 5.924, 10.189], [0.522, 5.616, 8.662], [4.098, 9.515, 7.454], [2.486, 1.055, 12.826], [7.204, 2.462, 11.91], [2.936, 9.624, 8.606], [5.341, 8.984, 8.344], [10.031, 4.957, 6.284], [0.818, 8.356, 14.97], [1.696, 6.51, 6.432], [0.693, 2.869, 11.025], [3.781, 0.43, 12.216], [2.631, 1.712, 14.33], [3.284, 7.019, 8.468], [5.412, 4.876, 8.339], [6.239, 3.612, 11.365], [0.648, 1.883, 9.752], [8.01, 7.642, 11.739], [1.871, 3.975, 7.023], [5.168, 2.341, 14.556], [6.883, 3.196, 6.059], [9.362, 5.127, 14.985], [3.99, 1.422, 15.243], [3.531, 8.483, 6.332], [3.786, 1.975, 16.724], [0.426, 2.668, 5.298], [4.863, 3.874, 14.043], [5.512, 3.273, 8.453], [0.095, 1.511, 8.286], [10.004, 6.357, 10.977], [10.251, 8.428, 12.664], [1.144, 4.417, 10.807], [5.836, 4.822, 14.935], [6.562, 4.777, 5.929], [7.05, 5.017, 11.163], [8.358, 0.472, 10.61], [8.838, 9.95, 9.39], [9.449, 0.382, 8.188], [4.343, 6.039, 6.253], [8.344, 2.953, 5.451], [8.488, 1.497, 11.916], [5.567, 2.984, 10.026], [3.378, 4.389, 14.394], [0.892, 5.282, 7.124], [4.426, 1.811, 6.211], [4.299, 2.592, 7.634], [5.72, 2.302, 5.363], [7.392, 2.668, 24.149], [8.951, 0.96, 19.186], [2.139, 1.524, 24.569], [0.4, 9.04, 20.33], [3.891, 2.675, 24.149], [3.597, 5.015, 18.685], [9.586, 3.589, 17.428], [2.136, 6.778, 24.577], [0.389, 3.928, 22.57], [9.139, 9.218, 24.518], [5.652, 10.466, 20.892], [0.132, 10.39, 18.65], [3.804, 3.961, 20.383], [5.644, 1.524, 24.572], [8.815, 8.742, 16.694], [8.994, 7.922, 20.241], [8.63, 0.859, 13.387], [7.397, 3.961, 20.408], [0.468, 7.878, 18.398], [0.387, 6.453, 22.762], [3.887, 7.928, 24.146], [0.364, 9.237, 16.775], [9.14, 10.586, 23.04], [6.462, 6.842, 14.811], [7.271, 8.927, 20.594], [1.256, 10.488, 13.138], [0.521, 4.032, 20.451], [9.121, 4.87, 20.929], [9.137, 6.776, 24.579], [0.388, 2.671, 24.15], [5.64, 10.589, 23.044], [10.017, 2.674, 19.327], [5.639, 6.78, 24.576], [2.165, 2.777, 20.205], [3.712, 7.79, 18.684], [2.166, 5.235, 20.886], [7.392, 1.203, 22.751], [5.638, 3.966, 24.524], [9.14, 3.963, 24.532], [2.138, 10.592, 23.04], [2.136, 9.219, 24.512], [0.388, 9.179, 22.56], [7.39, 7.925, 24.149], [0.388, 1.206, 22.754], [9.139, 5.335, 23.057], [7.398, 3.926, 22.57], [5.635, 9.22, 24.518], [0.432, 5.088, 18.761], [3.89, 9.18, 22.56], [2.07, 10.277, 20.829], [2.072, 6.502, 18.809], [5.66, 7.903, 20.426], [8.88, 3.582, 15.341], [5.778, 0.875, 18.998], [4.256, 10.346, 14.918], [7.394, 9.175, 22.562], [3.888, 6.452, 22.763], [2.355, 6.662, 16.77], [3.892, 1.206, 22.756], [5.639, 5.34, 23.054], [2.141, 3.966, 24.524], [8.426, 1.779, 17.367], [0.693, 2.77, 16.73], [6.305, 6.774, 16.818], [0.387, 7.927, 24.146], [10.11, 10.792, 15.716], [3.806, 8.942, 20.392], [9.138, 1.519, 24.57], [9.242, 10.435, 20.951], [7.391, 6.452, 22.763], [2.136, 5.339, 23.053], [3.891, 3.928, 22.567], [2.002, 7.785, 20.48], [5.944, 10.609, 17.042], [1.79, 2.296, 12.066], [4.291, 8.881, 16.825], [7.456, 10.061, 18.947], [2.202, 6.234, 14.704], [5.809, 6.844, 12.672], [7.82, 10.484, 15.658], [8.278, 6.128, 14.372], [4.574, 8.91, 12.899], [0.272, 4.98, 14.19], [9.697, 5.55, 16.536], [4.055, 10.338, 18.887], [4.941, 2.735, 19.172], [0.14, 2.199, 14.497], [5.413, 4.554, 17.349], [7.644, 4.548, 18.452], [2.136, 1.388, 18.313], [5.672, 4.851, 20.875], [4.32, 7.453, 14.839], [6.625, 8.855, 14.55], [8.654, 6.892, 18.142]]}, "run_times": ["melt and quench of 2 cells with the learned potential PET-MAD, 64 runs (166 atoms): 2,621 to 6,286 s each on 4 vCPUs (AMD EPYC, Intel Xeon).", "r²SCAN relaxation, 128 runs (166 atoms): 142 to 2,035 s each on 16 vCPUs (AMD EPYC, Intel Xeon).", "HSE06 single point, 4 runs (166 atoms): 445 to 639 s each on 16 vCPUs (AMD EPYC)."]}